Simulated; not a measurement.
{"formula": "CaTeO4", "space_group": "P2/c", "property": "band gap under pressure", "method": {"name": "r²SCAN, from cells of slightly less and more volume with the shape and atoms relaxed, at 0 K", "program": "dft", "known_error": "In our tests of r²SCAN on nine mostly stiff crystals without moments, the gap's dE/d ln V was on average 1.0 eV from the measured one and its dE/dP 7 meV per GPa, though a soft crystal's error per GPa can be many times that."}, "notes": ["The slopes leave out spin–orbit coupling, which can change them.", "The remaining notes are on the crystal's structure and ground state.", "The gap in r²SCAN is typically 20 to 30% too narrow, by our tests."], "values": {"gap_slope_with_pressure_meV_per_GPa": 38.5, "gap_slope_with_log_volume_eV": -4.07, "least_direct_gap_slope_with_log_volume_eV": -4.07, "hydrostatic_bulk_modulus_GPa": 106}, "structure": {"cell": {"a": 5.188, "b": 5.836, "c": 5.226, "beta": 94.05}, "sites": [["Ca", "2e", 0, 0.177, 0.25], ["Te", "2f", 0.5, 0.6588, 0.25], ["O", "4g", 0.2549, 0.1363, 0.6213], ["O", "4g", 0.3016, 0.406, 0.0548]], "relaxed_in": "r²SCAN", "starting_structure": "a guess, made by putting other elements into another crystal's structure, and relaxing or resizing it with learned potentials"}, "ground_state": {"method": "r²SCAN", "program": "dft", "energy_above_hull_meV_per_atom": 30, "band_gap_eV": 2.7, "band_gap_with_spin_orbit_eV": 2.71, "magnetic_order": "none"}, "notes_on_the_results": {"notes": ["With 2% less and more volume (steps of 0.02 in ln V), and the shape and atoms relaxed, the pressure changes by +2.19 and −2.05 GPa, which is a bulk modulus of 106 GPa. Each 1% of volume changes a by 0.20%, b by 0.56% and c by 0.23%, and the angles too.", "The r²SCAN gap changes by +80 meV when squeezed and by −83 meV when stretched, so dE/d ln V is −4.07 eV and dE/dP is 38.5 meV per GPa.", "The gap stays direct, so the least direct gap has nearly the same slope.", "The remaining notes are on the crystal's structure and ground state.", "The crystal lies 30 meV per atom above another structure of this formula, one from the Materials Project in space group Pbcn."]}, "run_times": {"this_property": ["r²SCAN relaxation in a fixed cell, 9 runs (12 atoms, 240 k-points): from 9 s (3 steps) to 28 s (6 steps) on 16 vCPUs, summing to 2.2 min.", "r²SCAN single point with band energies, 3 runs (12 atoms, 60 k-points): from 15 s (bands at 80 k-points) to 15 s (bands at 70 k-points) on 4 vCPUs (Intel Xeon), summing to 45 s.", "Together these used 38 vCPU-minutes."]}}